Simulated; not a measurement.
{"formula": "Pb2(HF2)(PF6)F2", "space_group": "P-1", "property": "orbital make-up of the electronic states", "method": {"name": "r²SCAN+rVV10, with Löwdin's projections of the states", "program": "our DFT code", "known_error": "In our tests on 61 crystals, our DFT code and VASP agreed within 0.05 eV on a centre and 1 point on a share nine times in ten, but another choice of orbitals often changes a share by 10 to 60% of itself, and typically moves a centre by 0.1 eV, or by 0.3 for an early metal's d and 0.7 for a metal's p."}, "notes": ["Our DFT code projects the states on free atoms' orbitals, made orthogonal by Löwdin's method, and our own script averages over energy, so counts and shares are approximate.", "A shell's centre is the mean energy of the middle 80% of its filled states, over all its element's atoms, and its marks are the means around their 10% and 90% points. Its count includes its share of the bonds, so a formally empty shell has one too.", "What a shell has below the lowest energy that is counted, as in the 2s bands of N, O and F, is left out, so its count can be short.", "Energies are from the valence-band top, and states are counted down to −12 eV, or −17 for Pb 6s. A shell may have gaps between its marks, so its centre is a mean and needn't be a level. Weight in a distant band can pull a mark far out, and the centre too.", "The shares of the highest filled and the lowest empty state are means over any states that are degenerate with them. Those within 0.3 eV can differ, since a flatter band nearby can outweigh that state.", "The rest of the states lies in shells that aren't named, such as most elements' outer s, or in no orbital, as between the atoms.", "These states are calculated without spin–orbit coupling, which would split Pb 6p.", "The remaining notes are on the crystal's structure and ground state.", "Without spin–orbit coupling, the gap in r²SCAN+rVV10 of a halide of Tl or Pb is typically about 10% too narrow.", "With spin–orbit coupling a gap in r²SCAN+rVV10 is usually too narrow, so it needn't be nearer the real one than the gap without."], "structure": {"cell": {"a": 4.527, "b": 4.704, "c": 8.717, "alpha": 86.41, "beta": 76.56, "gamma": 81.91}, "sites": [["Pb", "2i", 0.3289, 0.5304, 0.3093], ["P", "1a", 0, 0, 0], ["H", "1f", 0.5, 0, 0.5], ["F", "2i", 0.073, 0.1007, 0.1599], ["F", "2i", 0.1565, 0.2634, 0.9011], ["F", "2i", 0.2126, 0.5209, 0.5842], ["F", "2i", 0.3253, 0.797, 0.963], ["F", "2i", 0.392, 0.0253, 0.3936]], "relaxed_in": "r²SCAN+rVV10", "starting_structure": "a calculated one from the Materials Project"}, "values": {"filled_shells": {"Pb 6s": {"electrons_per_atom": 1.9, "centre_eV": -3.85, "lower_mark_eV": -6.6, "upper_mark_eV": -0.2}, "Pb 6p": {"electrons_per_atom": 0.7, "centre_eV": -2.95, "lower_mark_eV": -5.7, "upper_mark_eV": -0.4}, "P 3p": {"electrons_per_atom": 0.8, "centre_eV": -6.94, "lower_mark_eV": -7.2, "upper_mark_eV": -6.1}, "H 1s": {"electrons_per_atom": 0.3, "centre_eV": -6.46, "lower_mark_eV": -6.9, "upper_mark_eV": -5.2}, "F 2p": {"electrons_per_atom": 5.6, "centre_eV": -3.22, "lower_mark_eV": -6.5, "upper_mark_eV": -1.5}}, "shares_within_0.3_eV_of_the_valence_band_top_percent": {"F 2p": 56, "Pb 6s": 35, "Pb 6p": 8, "the rest": 1}, "shares_within_0.3_eV_of_the_conduction_band_bottom_percent": {"Pb 6p": 81, "F 2p": 6, "the rest": 11}, "shares_of_the_highest_filled_state_percent": {"F 2p": 56, "Pb 6s": 35, "Pb 6p": 8, "the rest": 1}, "shares_of_the_lowest_empty_state_percent": {"Pb 6p": 75, "F 2p": 9, "H 1s": 1, "the rest": 14}}, "ground_state": {"method": "r²SCAN+rVV10", "program": "our DFT code", "energy_above_hull_meV_per_atom": 0, "magnetic_order": "none"}, "run_times": {"this_property": ["Our DFT code, r²SCAN+rVV10 single point with density of states (14 atoms, 108 k-points, 1,092-point k-mesh for the density of states): 32 s on 16 vCPUs (AMD EPYC)."]}}